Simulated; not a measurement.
{"formula": "Mg3Zr2", "space_group": "R-3m", "property": "electric field gradients and quadrupole couplings", "method": {"name": "r²SCAN", "program": "dft", "known_error": "In our tests on 74 crystals, 83 quadrupole couplings of various elements lay typically 10% from the measured ones, and within 25% four times in five, though small ones can be far off."}, "notes": ["The gradients are for atoms at rest. Vzz is the tensor's principal value of largest size. A coupling is the size of eQVzz/h, for the isotope's tabulated quadrupole moment Q (Stone, IAEA, INDC(NDS)-0833, 2021). A site's number counts its element's sites in the structure's order."], "caution": "Some of these results are doubtful; see the notes after them.", "structure": {"cell": {"a": 3.227, "c": 38.796}, "sites": [["Mg", "3a", 0, 0, 0], ["Mg", "6c", 0, 0, 0.4002], ["Zr", "6c", 0, 0, 0.1984]], "relaxed_in": "r²SCAN", "starting_structure": "a calculated one from the Alexandria database"}, "values": {"sites": {"Mg1": {"Vzz_1e21_V_per_m2": -0.29, "asymmetry": 0.0, "Vzz_axis": "along c", "isotope": "25Mg", "quadrupole_coupling_size_MHz": 1.39, "highest_NQR_line_MHz": 0.416}, "Mg2": {"Vzz_1e21_V_per_m2": -1.02, "asymmetry": 0.0, "Vzz_axis": "along c", "isotope": "25Mg", "quadrupole_coupling_size_MHz": 4.91, "highest_NQR_line_MHz": 1.47}, "Zr": {"Vzz_1e21_V_per_m2": 6.2, "asymmetry": 0.0, "isotope": "91Zr", "quadrupole_coupling_size_MHz": 26.4, "highest_NQR_line_MHz": 7.91}}}, "ground_state": {"method": "r²SCAN", "program": "dft", "energy_above_hull_meV_per_atom": 55, "magnetic_order": "none"}, "notes_on_the_results": {"notes": ["At Zr, a coarser mesh of k-points may change the gradient by up to a quarter, or by 0.04 × 10²¹ V/m² where it is small."]}, "run_times": {"this_property": ["r²SCAN single point with electric field gradients (5 atoms, 4,563 k-points): 10 s on 16 vCPUs (AMD EPYC).", "r²SCAN single point with electric field gradients (5 atoms, 1,600 k-points): 12 s on 4 vCPUs (AMD EPYC).", "Together these used 3.5 vCPU-minutes."]}}